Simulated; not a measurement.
{"formula": "V4FePt5", "space_group": "P4/mmm", "property": "orbital make-up of the electronic states", "method": {"name": "r²SCAN, with Löwdin's projections of the states", "program": "our DFT code", "known_error": "In our tests on 61 crystals, our DFT code and VASP agreed within 0.05 eV on a centre and 1 point on a share nine times in ten, but another choice of orbitals often changes a share by 10 to 60% of itself, and typically moves a centre by 0.1 eV, or by 0.3 for an early metal's d and 0.7 for a metal's p."}, "notes": ["Our DFT code projects the states on free atoms' orbitals, made orthogonal by Löwdin's method, and our own script averages over energy, so counts and shares are approximate.", "A shell's centre is the mean energy of the middle 80% of its filled states, over all its element's atoms, and its marks are the means around their 10% and 90% points. Its count includes its share of the bonds, so a formally empty shell has one too.", "Energies are from the Fermi level, and states are counted down to −12 eV, or −17 for V 3d. A shell may have gaps between its marks, so its centre is a mean and needn't be a level. Weight in a distant band can pull a mark far out, and the centre too.", "Densities of states are of both spins, and are converged to about 5%, except beside narrow peaks and in dips. Those at the Fermi level are averaged over about 0.1 eV, so beside a steep edge they take in its tail.", "The rest of the states lies in shells that aren't named, such as most elements' outer s, or in no orbital, as between the atoms. Most metals' empty p shells aren't projected on, so their neighbours' counts and shares take in part of that weight.", "These states are calculated without spin–orbit coupling, which would split Pt 5d.", "The remaining notes are on the crystal's structure and ground state.", "r²SCAN puts the magnetic metals Cr, Fe and Co too low in energy beside many of their compounds, so one that has been made can seem unstable, most of all where that element is among its competing phases.", "r²SCAN can give a metal moments that are too large, or that the real one lacks, and can choose the wrong order."], "structure": {"cell": {"a": 2.695, "c": 19.246}, "sites": [["V", "2g", 0, 0, 0.198], ["V", "2g", 0, 0, 0.3993], ["Fe", "1a", 0, 0, 0], ["Pt", "1d", 0.5, 0.5, 0.5], ["Pt", "2h", 0.5, 0.5, 0.1005], ["Pt", "2h", 0.5, 0.5, 0.2988]], "relaxed_in": "r²SCAN", "starting_structure": "a calculated one from the Alexandria database"}, "values": {"filled_shells": {"V 3d": {"electrons_per_atom": 3.9, "centre_eV": -1.94, "lower_mark_eV": -5.5, "upper_mark_eV": -0.3}, "Fe 3d": {"electrons_per_atom": 6.5, "centre_eV": -3.22, "lower_mark_eV": -5.6, "upper_mark_eV": -0.8}, "Pt 5d": {"electrons_per_atom": 8.9, "centre_eV": -4.4, "lower_mark_eV": -6.4, "upper_mark_eV": -2.0}}, "states_at_the_fermi_level_per_eV_per_atom": 0.56, "mean_states_per_eV_per_atom_in_ranges_from_the_fermi_level": {"−1.5 to 0 eV": 0.94, "−0.3 to 0 eV": 0.67, "0 to 0.3 eV": 0.6, "0 to 1.5 eV": 1.12}, "shares_at_the_fermi_level_percent": {"V 3d": 66, "Pt 5d": 16, "Fe 3d": 10, "the rest": 8}, "states_at_the_fermi_level_per_eV_per_atom_of_its_element": {"V 3d": 0.93, "Fe 3d": 0.54, "Pt 5d": 0.18}}, "ground_state": {"method": "r²SCAN", "program": "our DFT code", "energy_above_hull_meV_per_atom": 61, "magnetic_order": "antiferromagnetic"}, "notes_on_the_results": {"notes": ["Within 1.5 eV of the Fermi level the density of states, per eV and atom and averaged over about 0.1 eV, is highest (1.44) at +1.05 eV. Within 1.5 eV of the Fermi level it is lowest (0.55) at +0.10 eV."]}, "run_times": {"this_property": ["Our DFT code, r²SCAN single point with density of states (20 atoms, 507 k-points, 1,728-point k-mesh for the density of states, spin-polarised): 3.1 min on 16 vCPUs (AMD EPYC)."]}}